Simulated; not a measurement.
{"formula": "C12H14Cl2N2", "space_group": "Pnnm", "property": "electric field gradients and quadrupole couplings", "method": {"name": "r²SCAN+rVV10", "program": "dft", "known_error": "In our tests on 74 crystals, 83 quadrupole couplings of various elements lay typically 10% from the measured ones, and within 25% four times in five, though small ones can be far off."}, "notes": ["The gradients are for atoms at rest. Vzz is the tensor's principal value of largest size. A coupling is the size of eQVzz/h, for the isotope's tabulated quadrupole moment Q (Stone, IAEA, INDC(NDS)-0833, 2021). A site's number counts its element's sites in the structure's order.", "Our tests had no ²H, and no ¹⁴N in a molecule. Where water or a CH₃, NH₃ or NH₄ group turns, a measured coupling is an average, and can be far smaller.", "The remaining notes are on the crystal's structure and ground state.", "In a crystal of molecules, the gap in r²SCAN+rVV10 was typically 35 to 45% narrower than by G₀W₀ in our tests."], "structure": {"cell": {"a": 6.34, "b": 13.113, "c": 7.105}, "sites": [["C", "4g", 0.0971, 0.0309, 0], ["C", "4g", 0.3309, 0.8028, 0], ["C", "8h", 0.1196, 0.6141, 0.3352], ["C", "8h", 0.1935, 0.0608, 0.1686], ["H", "4g", 0.3767, 0.7224, 0], ["H", "8h", 0.0323, 0.6351, 0.2094], ["H", "8h", 0.1287, 0.0412, 0.3045], ["H", "8h", 0.2569, 0.3211, 0.3725], ["N", "4g", 0.4727, 0.138, 0], ["Cl", "4g", 0.2711, 0.3698, 0]], "relaxed_in": "r²SCAN+rVV10", "starting_structure": "a measured one from the Crystallography Open Database"}, "values": {"sites": {"C1": {"Vzz_1e21_V_per_m2": 3.37, "asymmetry": 0.34}, "C2": {"Vzz_1e21_V_per_m2": 4.39, "asymmetry": 0.02}, "C3": {"Vzz_1e21_V_per_m2": -3.62, "asymmetry": 0.63}, "C4": {"Vzz_1e21_V_per_m2": 3.38, "asymmetry": 0.3}, "H1": {"Vzz_1e21_V_per_m2": 2.61, "asymmetry": 0.06, "isotope": "2H", "quadrupole_coupling_size_MHz": 0.181, "highest_NQR_line_MHz": 0.138}, "H2": {"Vzz_1e21_V_per_m2": 2.52, "asymmetry": 0.11, "isotope": "2H", "quadrupole_coupling_size_MHz": 0.174, "highest_NQR_line_MHz": 0.135}, "H3": {"Vzz_1e21_V_per_m2": 2.78, "asymmetry": 0.11, "isotope": "2H", "quadrupole_coupling_size_MHz": 0.192, "highest_NQR_line_MHz": 0.15}, "H4": {"Vzz_1e21_V_per_m2": 2.61, "asymmetry": 0.1, "isotope": "2H", "quadrupole_coupling_size_MHz": 0.181, "highest_NQR_line_MHz": 0.14}, "N": {"Vzz_1e21_V_per_m2": -1.48, "asymmetry": 0.1, "isotope": "14N", "quadrupole_coupling_size_MHz": 0.734, "highest_NQR_line_MHz": 0.568}, "Cl": {"Vzz_1e21_V_per_m2": -1.44, "asymmetry": 0.26, "Vzz_axis": "at 69° to the line to its nearest atom, an H", "isotope": "35Cl", "quadrupole_coupling_size_MHz": 2.84, "highest_NQR_line_MHz": 1.44}}}, "ground_state": {"method": "r²SCAN+rVV10", "program": "dft", "energy_above_hull_meV_per_atom": 213, "magnetic_order": "none"}, "notes_on_the_results": {"notes": ["By Löwdin's projections, Cl's p orbital along the axis of Vzz holds 1.93 electrons, and the two across it 1.91 each on average. These counts move charge from anions to cations, so they compare only between sites with like neighbours, and to about 0.03 electron. In our tests an imbalance of under 0.2 electron followed the gradient poorly.", "The remaining notes are on the crystal's structure and ground state.", "Another structure of this formula, a measured one (COD 1556810) in space group P-1, made of separate Cl and C₁₂H₁₄N₂ groups whose atoms are bonded differently, lies 62 meV per atom below the crystal."]}, "run_times": {"this_property": ["r²SCAN+rVV10 single point with electric field gradients (60 atoms, 64 k-points): 19 s on 16 vCPUs (Intel Xeon).", "r²SCAN+rVV10 single point (60 atoms, 64 k-points): 24 s on 16 vCPUs (Intel Xeon).", "Together these used 11 vCPU-minutes."]}}